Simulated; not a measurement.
{"formula": "Ti3W2O12", "space_group": "Pbcn", "property": "Bader charges", "method": {"name": "r²SCAN, with Bader's analysis of the density", "program": "our DFT code", "known_error": "In our tests on over 100 crystals, our DFT code's and VASP's mean charges of an element differed by 0.01 e in the median, and by about 0.3 e at most, in perchlorates, where our DFT code's match a calculation with all the electrons."}, "notes": ["A Bader charge is not an oxidation state: in a salt it's usually smaller, and in an alloy it also counts how the atoms share the space.", "Our own script averages the atoms' charges, and gives any maximum of the density on a bond between two like atoms of a non-metal or metalloid to those atoms.", "The values leave out spin–orbit coupling.", "The remaining notes are on the crystal's structure and ground state.", "The gap in r²SCAN is typically 20 to 30% too narrow, by our tests."], "structure": {"cell": {"a": 12.956, "b": 9.249, "c": 9.326}, "sites": [["Ti", "4c", 0, 0.025, 0.25], ["Ti", "8d", 0.1411, 0.3925, 0.6149], ["W", "8d", 0.1208, 0.2481, 0.9677], ["O", "8d", 0.0219, 0.3146, 0.5668], ["O", "8d", 0.0676, 0.1384, 0.1223], ["O", "8d", 0.0915, 0.0895, 0.8415], ["O", "8d", 0.1374, 0.4132, 0.0842], ["O", "8d", 0.1627, 0.3559, 0.8034], ["O", "8d", 0.2459, 0.3146, 0.5051]], "relaxed_in": "r²SCAN", "starting_structure": "a calculated one from the Materials Project"}, "values": {"mean_charges_e": {"Ti": 2.3, "W": 3.25, "O": -1.12}, "mean_basin_volumes_Å3": {"Ti": 8.7, "W": 8.6, "O": 17.6}}, "ground_state": {"method": "r²SCAN", "program": "our DFT code", "energy_above_hull_meV_per_atom": 106, "magnetic_order": "none"}, "notes_on_the_results": {"notes": ["The basins leave out 9% of the cell, where the density is under 0.001 electrons per bohr³.", "The remaining notes are on the crystal's structure and ground state.", "The crystal's relaxation began in space group P2_1/c with 68 atoms in the primitive cell, and ended within 0.03 Å of the higher symmetry of space group Pbcn."]}, "run_times": {"this_property": ["Our DFT code, r²SCAN single point with Bader charges (68 atoms, 36 k-points): 41 s on 16 vCPUs (AMD EPYC)."]}}